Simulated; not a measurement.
{"formula": "Ni5Pd7", "space_group": "C2/m", "property": "band gap", "method": {"name": "HSE06, without phonons or spin–orbit coupling", "program": "dft", "known_error": "In our tests HSE06 closed several narrow gaps, of up to 0.3 eV, and an optical one of 0.75 eV. A zero can also be false where the real crystal has a lower symmetry."}, "notes": ["The remaining notes are on the crystal's structure and ground state.", "r²SCAN can give a metal moments that are too large, or that the real one lacks, and can choose the wrong order."], "values": {"band_gap_eV": 0.0}, "structure": {"cell": {"a": 13.602, "b": 2.717, "c": 10.763, "beta": 126.01}, "sites": [["Ni", "2a", 0, 0, 0], ["Ni", "4i", 0.0013, 0, 0.2626], ["Ni", "4i", 0.3295, 0, 0.4958], ["Pd", "2c", 0, 0, 0.5], ["Pd", "4i", 0.3305, 0, 0.2496], ["Pd", "4i", 0.345, 0, 0.7461], ["Pd", "4i", 0.3473, 0, 0.011]], "relaxed_in": "r²SCAN", "starting_structure": "a calculated one from the Alexandria database"}, "ground_state": {"method": "r²SCAN", "program": "dft", "energy_above_hull_meV_per_atom": 32, "band_gap_eV": 0.0, "magnetic_order": "ferromagnetic"}, "notes_on_the_results": {"notes": ["Neither spin has a gap at the Fermi level in HSE06."]}, "run_times": {"this_property": ["HSE06 single point with band energies (12 atoms, 120 k-points, bands at 14 k-points, spin-polarised): 30 min on 16 vCPUs (AMD EPYC).", "HSE06 single point, with its SCF unconverged, 2 runs (12 atoms, 120 k-points, spin-polarised): 3.4 to 3.6 min each on 16 vCPUs (AMD EPYC).", "Together these used 9.8 vCPU-hours."]}}